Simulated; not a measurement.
{"formula": "Si3O2Cl8", "space_group": "Pnma", "property": "relaxed structure and formation energy", "method": {"name": "r²SCAN+rVV10", "program": "dft", "known_error": "On crystals of molecules or chains in our tests, it missed measured formation enthalpies by 0.07 eV per atom and volumes by 3% on average. Its competing phases and elements may have used any of our builds. Put on one zero, their energies agreed within 0.13 meV per atom in nine of ten, but about one magnetic run in fifty ended in another state."}, "notes": ["A learned potential took the relaxation's first steps, and DFT finished it. No distortion of lower symmetry was looked for, except any that an order of spins or orbitals brings, so the crystal may be unstable against one.", "The hull is built from a list of measured and predicted phases of these elements, in the same method. Most of those were relaxed by a learned potential and then loosely by DFT, which in a few left the potential's cell as it was.", "The cohesive energy is relative to free atoms, and not to free molecules.", "A label such as Si1 counts that element's sites, in the structure's order.", "The formation energy is relative to diamond Si, O₂ molecules and Cl₂ molecules.", "Our list of phases has no other structure of this formula, so none was compared.", "In a crystal of molecules, the gap in r²SCAN+rVV10 was typically 35 to 45% narrower than by G₀W₀ in our tests."], "structure": {"cell": {"a": 10.535, "b": 20.195, "c": 6.119}, "sites": [["Si", "4c", 0.212, 0.25, 0.0278], ["Si", "8d", 0.083, 0.1142, 0.1172], ["O", "8d", 0.1496, 0.1857, 0.1393], ["Cl", "4c", 0.1802, 0.25, 0.7017], ["Cl", "4c", 0.4003, 0.25, 0.0854], ["Cl", "8d", 0.0531, 0.0789, 0.4208], ["Cl", "8d", 0.0841, 0.6234, 0.0429], ["Cl", "8d", 0.1984, 0.0519, 0.9511]], "relaxed_in": "r²SCAN+rVV10", "before_relaxation": {"source": "a measured one from the Crystallography Open Database", "space_group": "Pnma", "cell": {"a": 10.669, "b": 20.317, "c": 6.183}, "sites": [["Si", "4c", 0.2075, 0.25, 0.0215], ["Si", "8d", 0.0853, 0.1142, 0.1136], ["O", "8d", 0.1444, 0.1864, 0.1295], ["Cl", "4c", 0.1807, 0.25, 0.6999], ["Cl", "4c", 0.3919, 0.25, 0.0848], ["Cl", "8d", 0.0597, 0.0804, 0.4149], ["Cl", "8d", 0.0799, 0.6185, 0.0422], ["Cl", "8d", 0.2031, 0.0544, 0.9529]]}}, "values": {"formation_energy_eV_per_atom": -1.847, "energy_above_hull_meV_per_atom": 12, "cohesive_energy_eV_per_atom": 4.2, "band_gap_eV": 6.3, "gap_is_direct": false, "least_direct_gap_eV": 6.46, "density_g_per_cm3": 2.04, "volume_Å3_per_atom": 25.04, "magnetic_order": "none", "dimensions_of_bonding": 0, "is_polar": false, "nearest_neighbours_Å": {"Si–O": 1.61, "Si–Cl": 2.01}, "neighbours": {"Si1": "2 O at 1.61 Å (108° apart) and 2 Cl at 2.01 and 2.02 Å [SiO₂Cl₂ tetrahedron]", "Si2": "1 O at 1.61 Å and 3 Cl (1 at 2.01 and 2 at 2.02 Å) [SiOCl₃ tetrahedron]", "O": "2 Si at 1.61 Å (150° apart)", "Cl1, Cl2, Cl3, Cl4 and Cl5": "1 Si at 2.01 to 2.02 Å"}, "shortest_distances_of_other_pairs_Å": {"Si–Si": 3.11}, "lowest_mixture_of_other_formulas": [{"formula": "SiCl4", "space_group": "P2_1/c", "share_of_atoms": 0.769, "formation_energy_eV_per_atom": -1.5, "structure_is_from": "the Materials Project"}, {"formula": "SiO2", "space_group": "P3_221", "share_of_atoms": 0.231, "formation_energy_eV_per_atom": -3.055, "structure_is_from": "the Materials Project"}], "energy_above_that_mixture_meV_per_atom": 12}, "measured": ["Measured at 90 K: a = 10.669 Å, b = 20.317 Å and c = 6.183 Å (Binnewies and Borrmann, Zeitschrift für Kristallographie - New Crystal Structures 217, 324, 2002; COD 8100734). The relaxed volume is 2.9% smaller. In the measured cell, the relaxed fractional coordinates put every atom within 0.11 Å of its measured place."], "notes_on_the_results": {"notes": ["Through its 2 O and 2 Cl, Si1 shares corners with 2 Si (Si–O–Si 150°). Through its 1 O and 3 Cl, Si2 shares a corner with 1 Si (Si–O–Si 150°).", "The strongest bonds, judged by their lengths, form separate Si₃O₂Cl₈ groups, and the shortest contact between those is O–Cl at 3.38 Å.", "The relaxed crystal is itself among the listed phases, one from the Materials Project, and the Materials Project or the COD lists a sample in its space group.", "No moments survive from a start with parallel spins.", "The band gap is indirect, from the zone-boundary point k = (0, 0.5, 0.5) to Γ. The least direct gap lies at Γ. Here k is in the reciprocal axes of the conventional cell."]}, "run_times": {"relaxation_and_ground_state": ["The learned potential PET-MAD, first guess at the structure, which DFT may not use (52 atoms): 18 s on 4 vCPUs (AMD EPYC).", "r²SCAN+rVV10 single point (52 atoms, 8 k-points, spin-polarised): 43 s on 16 vCPUs (Intel Xeon).", "r²SCAN+rVV10 relaxation, 2 runs (52 atoms): 30 s (30 k-points, 2 steps) and 38 s (8 k-points, 8 steps) on 16 vCPUs (Intel Xeon).", "r²SCAN+rVV10 single point with band energies, 2 runs (52 atoms, 8 k-points): 29 s (bands at 13 k-points) and 48 s (bands at 34 k-points) on 16 vCPUs (Intel Xeon).", "Together these used 51 vCPU-minutes."]}}